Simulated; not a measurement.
{"formula": "ZrRhP", "space_group": "Pnma", "property": "phonon spectrum", "method": {"name": "harmonic phonons by finite displacements in r²SCAN", "program": "The DFT code for the forces and phonopy 4.13 for the interpolation, with our own scripts for the force constants and sums", "known_error": "In our tests on crystals that r²SCAN makes metals without moments, the entropy at 298 K was typically 2% from the measured one and at worst 13% too low (13 crystals), the highest optical frequency at Γ, without any longitudinal shift, typically 4% and at worst 14% (14), and the zone's boundary wasn't tested."}, "notes": ["The force constants are from frozen waves at 10 distinct wavevectors, on a superlattice that is at least 13 Å across.", "The electrons are smeared by 0.15 eV, which weakens any anomaly that comes from the Fermi surface.", "The sums over the modes are given whether or not the crystal survives to each temperature, and leave out anharmonicity, thermal expansion and the electrons' part.", "The k-points can move a metal's low modes far: in our tests a denser mesh raised one by half in one metal, and made a large imaginary one real in another.", "An instability that the Fermi surface causes between the calculated wavevectors could be missed, as could a weak one to a uniform strain.", "The Debye temperature is that of a Debye spectrum with the same mean frequency, and can lie far from the usual one, which rests on the sound waves.", "The dispersion's lines are in the reciprocal axes of the conventional cell, and run from Γ up to the wave that doubles the primitive cell. A point with * is interpolated, which is least sure for the lowest branches, and can make a real mode imaginary.", "Wavevectors q are in the reciprocal axes of the conventional cell."], "caution": "Some of these results are doubtful; see the notes after them.", "values": {"has_imaginary_modes": false, "highest_frequency_cm-1": 377, "optical_frequencies_at_gamma_cm-1": [98, 113, 120, 142, 146, 148, 152, 154, 158, 160, 161, 171, 173, 177, 177, 180, 190, 191, 193, 213, 221, 303, 319, 328, 328, 332, 334, 336, 340, 343, 348, 360, 363], "frequencies_at_zone_boundary_cm-1": {"q = (0, 0, 1/2)": [76, 76, 79, 79, 131, 131, 136, 136, 144, 144, 157, 157, 167, 167, 171, 171, 171, 171, 179, 179, 193, 193, 225, 225, 311, 311, 328, 328, 333, 333, 336, 336, 354, 354, 356, 356], "q = (1/2, 0, 0)": [85, 85, 89, 89, 128, 128, 130, 130, 138, 138, 158, 158, 158, 158, 170, 170, 177, 177, 189, 189, 202, 202, 218, 218, 314, 314, 320, 320, 332, 332, 339, 339, 350, 350, 356, 356], "q = (1/2, 0, 1/2)": [94, 94, 104, 104, 105, 105, 134, 134, 151, 151, 160, 160, 166, 166, 168, 168, 182, 182, 183, 183, 202, 202, 209, 209, 313, 313, 332, 332, 338, 338, 341, 341, 344, 344, 349, 349], "q = (0, 1/2, 0)": [109, 109, 130, 130, 132, 132, 143, 143, 145, 145, 159, 159, 173, 173, 175, 175, 189, 189, 191, 191, 204, 204, 207, 207, 305, 305, 319, 319, 331, 331, 338, 338, 371, 371, 375, 375], "q = (0, 1/2, 1/2)": [118, 118, 130, 130, 130, 130, 140, 140, 154, 154, 166, 166, 166, 166, 172, 172, 188, 188, 189, 189, 205, 205, 207, 207, 307, 307, 319, 319, 326, 326, 338, 338, 373, 373, 375, 375], "q = (1/2, 1/2, 0)": [122, 122, 122, 122, 135, 135, 135, 135, 157, 157, 157, 157, 170, 170, 170, 170, 184, 184, 184, 184, 208, 208, 208, 208, 314, 314, 314, 314, 333, 333, 333, 333, 373, 373, 373, 373], "q = (1/2, 1/2, 1/2)": [123, 123, 123, 123, 131, 131, 131, 131, 155, 155, 155, 155, 180, 180, 180, 180, 190, 190, 190, 190, 200, 200, 200, 200, 311, 311, 311, 311, 334, 334, 334, 334, 376, 376, 376, 376]}, "dispersion_cm-1": {"(ζ, 0, 0)": {"ζ = 0": [0, 0, 0, 98, 113, 120, 142, 146, 148, 152, 154, 158, 160, 161, 171, 173, 177, 177, 180, 190, 191, 193, 213, 221, 303, 319, 328, 328, 332, 334, 336, 340, 343, 348, 360, 363], "ζ = 1/4*": [49, 49, 76, 97, 110, 123, 138, 143, 145, 147, 151, 158, 162, 164, 166, 172, 174, 179, 183, 192, 194, 203, 208, 223, 306, 319, 324, 326, 332, 338, 338, 339, 342, 344, 357, 364], "ζ = 1/2": [85, 85, 89, 89, 128, 128, 130, 130, 138, 138, 158, 158, 158, 158, 170, 170, 177, 177, 189, 189, 202, 202, 218, 218, 314, 314, 320, 320, 332, 332, 339, 339, 350, 350, 356, 356]}, "(0, ζ, 0)": {"ζ = 0": [0, 0, 0, 98, 113, 120, 142, 146, 148, 152, 154, 158, 160, 161, 171, 173, 177, 177, 180, 190, 191, 193, 213, 221, 303, 319, 328, 328, 332, 334, 336, 340, 343, 348, 360, 363], "ζ = 1/4*": [73, 81, 119, 123, 124, 125, 131, 144, 145, 154, 158, 159, 160, 165, 173, 176, 177, 188, 189, 189, 200, 202, 205, 207, 305, 316, 317, 328, 330, 332, 339, 340, 359, 362, 365, 365], "ζ = 1/2": [109, 109, 130, 130, 132, 132, 143, 143, 145, 145, 159, 159, 173, 173, 175, 175, 189, 189, 191, 191, 204, 204, 207, 207, 305, 305, 319, 319, 331, 331, 338, 338, 371, 371, 375, 375]}, "(0, 0, ζ)": {"ζ = 0": [0, 0, 0, 98, 113, 120, 142, 146, 148, 152, 154, 158, 160, 161, 171, 173, 177, 177, 180, 190, 191, 193, 213, 221, 303, 319, 328, 328, 332, 334, 336, 340, 343, 348, 360, 363], "ζ = 1/4*": [41, 41, 74, 95, 109, 123, 142, 143, 144, 150, 154, 159, 164, 164, 169, 175, 176, 176, 178, 183, 192, 193, 218, 224, 305, 318, 328, 328, 331, 334, 336, 337, 349, 350, 359, 360], "ζ = 1/2": [76, 76, 79, 79, 131, 131, 136, 136, 144, 144, 157, 157, 167, 167, 171, 171, 171, 171, 179, 179, 193, 193, 225, 225, 311, 311, 328, 328, 333, 333, 336, 336, 354, 354, 356, 356]}}, "density_of_states": {"bin_width_cm-1": 20, "percent_of_modes": [0, 0, 0, 1, 3, 6, 10, 11, 15, 12, 7, 0, 0, 0, 0, 8, 12, 6, 7]}, "mean_frequency_cm-1": 218, "mean_frequency_by_element_cm-1": {"Zr": 182, "Rh": 155, "P": 317}, "debye_temperature_of_the_mean_frequency_K": 418, "widest_gap_cm-1": 77, "branch_groups": [{"branches": 24, "range_cm-1": [0, 226], "kinetic_energy_percent": {"Rh": 48, "Zr": 46}}, {"branches": 12, "range_cm-1": [303, 377], "kinetic_energy_percent": {"P": 88}}], "zero_point_energy_meV_per_atom": 40.5, "vibrational_free_energy_meV_per_atom": {"50 K": 40, "100 K": 38, "200 K": 25, "298 K": 1, "600 K": -113, "1000 K": -322}, "vibrational_entropy_J_per_K_mol_atoms": {"50 K": 1.5, "100 K": 7.2, "200 K": 18.7, "298 K": 27.2, "600 K": 43.7, "1000 K": 56.2}, "isochoric_heat_capacity_J_per_K_mol_atoms": {"50 K": 4.3, "100 K": 12.5, "200 K": 20.1, "298 K": 22.5, "600 K": 24.3, "1000 K": 24.7}, "isochoric_specific_heat_at_298_K_J_per_g_K": 0.3, "mean_on_site_force_constant_N_per_m": {"Zr": 195, "Rh": 160, "P": 190}, "rms_displacement_along_one_axis_at_298_K_Å": {"Zr": 0.059, "Rh": 0.064, "P": 0.063}, "rms_displacement_along_one_axis_at_0_K_Å": {"Zr": 0.033, "Rh": 0.034, "P": 0.043}, "rms_displacement_by_axis_at_298_K_Å": {"Zr": {"a": 0.058, "b": 0.063, "c": 0.056}, "Rh": {"a": 0.065, "b": 0.062, "c": 0.064}, "P": {"a": 0.064, "b": 0.06, "c": 0.064}}}, "structure": {"cell": {"a": 6.517, "b": 3.799, "c": 7.407}, "sites": [["Zr", "4c", 0.0267, 0.25, 0.1807], ["Rh", "4c", 0.1436, 0.25, 0.5626], ["P", "4c", 0.2605, 0.25, 0.878]], "relaxed_in": "r²SCAN", "starting_structure": "a calculated one from the Materials Project"}, "ground_state": {"method": "r²SCAN", "program": "dft", "energy_above_hull_meV_per_atom": 0, "magnetic_order": "none"}, "notes_on_the_results": {"notes": ["The zone's boundary is listed only where a wave doubles the cell. The softest mode there has 61% of its kinetic energy on Rh, 28% on Zr and 11% on P, and moves the atoms mostly along b. Rh moves furthest.", "It's calculated as a metal, without LO–TO splitting, so if the real crystal has a gap, the top of each band of modes may be too low.", "The remaining notes are on the crystal's structure and ground state.", "The ground state's bands, in r²SCAN, touch or overlap only slightly, and that functional can close a real gap."]}, "run_times": {"this_property": ["r²SCAN single point, 69 runs: from 13 s (12 atoms, 512 k-points) to 2.7 min (48 atoms, 128 k-points) on 16 vCPUs (AMD EPYC), summing to 92 min.", "phonopy, phonon spectrum and thermal properties from given force constants (12 atoms): 1 s on 4 vCPUs (AMD EPYC).", "phonopy, phonon density of states from given force constants (12 atoms): 2 s on 4 vCPUs (AMD EPYC).", "phonopy, phonon dispersion from given force constants (12 atoms): 2 s on 4 vCPUs (AMD EPYC).", "Together these used 24 vCPU-hours."]}}